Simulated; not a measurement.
{"formula": "CuZnP2O7", "space_group": "P-1", "property": "altermagnetism and spin splitting", "method": {"name": "r²SCAN+U (U = 3 eV on Cu)", "program": "dft", "known_error": "Its classing of a given order agreed with a second analysis for all 137 antiferromagnets in our tests, so it is as sure as the calculated order and structure."}, "notes": ["In the calculated order, spins are opposed in all of the Cu–Cu pairs at 3.91 Å and in none at 4.86 Å. The real crystal's pattern can be another.", "The remaining notes are on the crystal's structure and ground state.", "In our tests on ten oxides and oxychlorides of divalent Cu, the gap in r²SCAN with a U missed measured ones by 0.4 eV on average, and was from 1.0 too narrow to 0.4 too wide.", "r²SCAN+U can choose the wrong magnetic order, or give one to a crystal that really has none."], "caution": "The crystal's structure or ground state is in some doubt; see the notes after the results.", "structure": {"cell": {"a": 5.374, "b": 6.318, "c": 7.446, "alpha": 98.54, "beta": 88.33, "gamma": 108.12}, "sites": [["Cu", "2i", 0.2246, 0.1593, 0.3199], ["Zn", "2i", 0.1749, 0.6574, 0.8531], ["P", "2i", 0.2724, 0.197, 0.8812], ["P", "2i", 0.3184, 0.6895, 0.4094], ["O", "2i", 0.1028, 0.9518, 0.8225], ["O", "2i", 0.1041, 0.3507, 0.9265], ["O", "2i", 0.1447, 0.4519, 0.3334], ["O", "2i", 0.1949, 0.8686, 0.392], ["O", "2i", 0.4128, 0.6967, 0.6036], ["O", "2i", 0.417, 0.2723, 0.7013], ["O", "2i", 0.4635, 0.2146, 0.0307]], "relaxed_in": "r²SCAN+U (U = 3 eV on Cu)", "starting_structure": "a calculated one from the Materials Project"}, "values": {"is_altermagnet": false, "largest_spin_moment_within_a_sphere_μB": 0.75}, "ground_state": {"method": "r²SCAN+U", "program": "dft", "energy_above_hull_meV_per_atom": 0, "magnetic_order": "antiferromagnetic"}, "notes_on_the_results": {"notes": ["It isn't an altermagnet, since a translation takes one spin's atoms to the other's, which makes the two spins' bands the same at every k-point. None of the orders that were searched is one.", "The remaining notes are on the crystal's structure and ground state.", "The crystal's relaxation moved far from the starting structure."]}}